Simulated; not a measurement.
{"film": "amorphous In–Ga oxide (In:Ga = 1:2)", "defect": "one added H", "method": "Plane-wave PAW DFT in VASP 6.6.1, with the potentials In_d, Ga_d_GW, Zn, O and H, at 450 eV, in a periodic amorphous cell of about 72 metal atoms, made self-consistent at the one k-point (¼, ¼, ¼). Each run begins with a rough one in PBEsol, which in a charged cell gives a BRMIX warning, as it starts from neutral atoms. Every run is a single point at a structure that r²SCAN relaxed in our DFT code, in a cell that a learned potential had quenched. A defect's structure is a minimum from a search about one site. It needn't be the lowest there, nor its charge the stable one. The cell has one defect for about 100 O, and a uniform background cancels any charge. Its O are matched to the perfect film's by the least movement, which also names any vacant site, and a distance from the defect is from the nearest of that site and its H. r²SCAN and LAK are meta-GGAs, and HSE06 is a screened hybrid. A quadrupole coupling, as NMR sees it, is C_Q = eQV_zz/h, where V_zz is the largest principal value in size of the electric field gradient at the nucleus, with the atoms at rest and no spin. η is that tensor's asymmetry, from 0 to 1, and near 1 the sign of C_Q means little. Q is 2.85783 for ²H, −25.58 for ¹⁷O, 772 for ¹¹⁵In, 107 for ⁷¹Ga and 122 for ⁶⁷Zn, in mb (Pyykkö, Mol. Phys. 116, 1328, 2018), the last good to 8%. The cores are frozen, so their polarisation is left out. The atoms described are any H, any hydroxyl's O, the nearest metal to any H on metal and, where electrons are trapped, the nearby metal or pair of metals whose spheres gain most s electrons in r²SCAN. Beside an H, those must also match the metals that hold the electrons in our DFT code. If that leaves no O or no metal, the most changed one is added, which is that within 4 Å whose 1s level the defect moves most, up or down. In, Ga and Zn count as bonded to O within 2.65, 2.35 and 2.5 Å, and to H within 2.45, 2.2 and 2.25, and H to O within 1.3.", "film's_making": "The film is modelled by 8 cubic, periodic and stoichiometric cells of 180 atoms, with no surface and no hydrogen of their own. A learned potential cooled each from a melt, at 10 K/ps from 1,900 to 700 K, at no pressure. r²SCAN relaxed the cells to zero pressure, though a cube keeps a shear stress of about 1 GPa, and aged them: it put a vacancy (neutral, and +2) or a proton at each O, or a hydride beside each metal atom, relaxed, undid that and relaxed again, and kept any form that was over 0.04 eV lower with no O–O or metal–metal bond. A wider search can still find lower ones. A sputtered or ALD film isn't made so, and its structure may differ.", "known_errors": "Against PySCF's r²SCAN with all electrons in 11 small molecules, the gradients at In, Ga and Zn were on average 10 to 12% too small with the usual potentials, and 2 to 4% with semicore ones, which free the next s and p shells. With either they were about 4% too small at O, and 3% too large at H. In four cells of amorphous InGaZnO₄, semicore potentials raised In's by 10%, Ga's by 9% and Zn's by 4%. No value here is corrected for that. In five defects' cells with the usual potentials, a cutoff of 600 eV or four k-points moved an element's in r²SCAN by under 1% on average. No larger cell was tried, and no second code has repeated a film.", "lab_check": "Against seven measured couplings of Zn, Ga and O in crystalline oxides and hydroxides, r²SCAN's median miss was 20%, which misses our bar of 15%, LAK's 20% and HSE06's 18%. r²SCAN's were 20 to 26% too small at three Ga, 43% at the one Zn, and up to 17% too large at three O. With semicore potentials, which we tried afterwards, its median miss was 18%. We found none at In or H, or in a film.", "series": "Quadrupole couplings: added H atoms in amorphous In–Ga oxide (In:Ga = 1:2)", "cell": {"name": "cell 8, site 147", "atoms_with_no_defect": "In24 Ga48 O108", "side_Å": 13.18, "film's_density_g/cm³": 5.82}, "charge": "−1", "hydrogen_is": "a hydroxyl", "atoms_within_4_Å_of_the_defect_or_described_below,_by_their_numbers_in_this_cell,_xyz_in_Å": "H 180: 0.00 0.00 0.00; O 106: 0.98 0.02 0.01; O 142: -1.69 0.68 -0.06; O 147: 0.04 -0.12 -2.37; Ga 34: 1.61 0.38 1.74; Ga 29: 1.66 -0.73 -1.58; Ga 50: -0.98 2.26 0.48; O 76: 0.65 -1.22 2.16; O 130: 0.32 1.88 1.81; In 13: -1.85 -0.72 -1.74; O 136: -1.78 -1.97 -0.07; O 108: 0.03 2.87 -1.02; Ga 49: 0.34 1.74 -2.49; In 20: -2.73 -0.44 1.37; O 80: 1.23 -2.64 -1.07; O 117: 2.24 1.12 -2.11; In 21: 1.06 -3.04 1.17; O 169: 3.37 0.36 0.71; Ga 27: 3.22 1.69 -0.66; Ga 25: -0.35 -1.17 3.70; In 15: 3.22 3.64 0.96", "about_this_form": ["A wider search in r²SCAN has since found a lower form at this site and charge.", "Its H is bonded as at charge +1, and metals nearby trap the two further electrons. Except in Ga-rich films with no In, such forms nearly always lie over their site's form at +1 in HSE06, even with the Fermi level at the conduction edge.", "The film doesn't go back once this defect is undone, so its changes include a lasting rearrangement."], "nuclei": [{"nucleus": "²H of atom 180", "is": "a hydroxyl's H", "neighbours_(and_how_many_O_each_metal_has)": "nearest O at 0.977 and 1.82 Å; its O has Ga at 1.88 Å (5 O), Ga at 1.88 Å (5 O)", "C_Q_MHz": {"r²SCAN": 0.244, "LAK": 0.243, "HSE06": 0.246}, "η": {"r²SCAN": 0.12, "LAK": 0.13, "HSE06": 0.12}}, {"nucleus": "¹⁷O of atom 106", "is": "a hydroxyl's O", "neighbours_(and_how_many_O_each_metal_has)": "Ga at 1.88 Å (5 O), Ga at 1.88 Å (5 O); H at 0.977 Å", "from_the_defect_Å": 0.98, "in_the_perfect_film": "Ga at 1.86 Å (4 O), Ga at 1.93 Å (4 O), Ga at 1.96 Å (5 O)", "moved_from_there_Å": 1.59, "in_the_perfect_film_in_r²SCAN": {"C_Q_MHz": 4.0, "η": 0.39}, "C_Q_MHz": {"r²SCAN": 6.86, "LAK": 6.76, "HSE06": 6.97}, "η": {"r²SCAN": 0.78, "LAK": 0.88, "HSE06": 0.75}}, {"nucleus": "¹¹⁵In of atom 15", "is": "a metal with a share of the trapped electrons", "neighbours": "O at 2.10, 2.10 and 2.14 Å; nearest metal Ga at 2.54 Å", "from_the_defect_Å": 4.96, "in_the_perfect_film": "O at 2.03, 2.05, 2.08, 2.09 and 2.31 Å; nearest metal In at 3.02 Å", "moved_from_there_Å": 0.7, "s_electrons_gained_in_r²SCAN": 0.16, "in_the_perfect_film_in_r²SCAN": {"C_Q_MHz": -185, "η": 0.98}, "C_Q_MHz": {"r²SCAN": -315, "LAK": -330, "HSE06": -337}, "η": {"r²SCAN": 0.77, "LAK": 0.72, "HSE06": 0.74}}, {"nucleus": "⁷¹Ga of atom 27", "is": "a metal with a share of the trapped electrons", "neighbours": "O at 1.83, 1.84 and 1.92 Å; nearest metal In at 2.54 Å", "from_the_defect_Å": 3.7, "in_the_perfect_film": "O at 1.80, 1.80, 1.83 and 1.93 Å; nearest metal Ga at 2.81 Å", "moved_from_there_Å": 0.25, "s_electrons_gained_in_r²SCAN": 0.06, "in_the_perfect_film_in_r²SCAN": {"C_Q_MHz": 22.6, "η": 0.53}, "C_Q_MHz": {"r²SCAN": -12.9, "LAK": -13.6, "HSE06": -13.3}, "η": {"r²SCAN": 0.85, "LAK": 0.77, "HSE06": 0.85}}], "other_atoms_within_4_Å": {"columns": "the atom (and its neighbours), its distance from the defect in Å, C_Q in MHz in the perfect film in r²SCAN, the same here in r²SCAN, LAK and HSE06, and η here in r²SCAN", "rows": ["O 142 (In2Ga) 1.82 4.79 4.24 3.91 4.49 0.56", "O 147 (InGa2) 2.37 4.82 5.26 4.97 5.42 0.19", "Ga 34 (5 O, was 4 O) 2.40 -7.1 -23.0 -23.1 -23.7 0.41", "Ga 29 (5 O) 2.40 23.5 -17.0 -17.2 -17.5 0.98", "Ga 50 (4 O) 2.50 11.8 13.9 14.0 14.3 0.59", "O 76 (InGa2) 2.56 5.36 5.91 5.56 6.14 0.39", "O 130 (Ga3) 2.63 6.09 5.52 5.22 5.70 0.56", "In 13 (5 O) 2.63 65 74 74 80 0.37", "O 136 (In2Ga) 2.66 4.82 4.71 4.41 4.91 0.45", "O 108 (Ga3) 3.05 5.99 5.98 5.62 6.17 0.24", "Ga 49 (5 O) 3.06 -14.6 8.0 8.3 8.4 0.83", "In 20 (6 O) 3.08 239 235 232 245 0.91", "O 80 (In2Ga2) 3.10 2.96 -3.35 3.19 -3.57 0.99", "O 117 (Ga4) 3.28 -2.84 -3.00 -2.82 -3.08 0.37", "In 21 (5 O) 3.43 -172 -217 -214 -229 0.80", "O 169 (In2Ga2, was InGa2) 3.46 5.47 3.14 3.03 3.22 0.59", "Ga 25 (4 O) 3.89 -12.1 -11.0 -10.9 -11.5 0.74"]}, "run_times": ["r²SCAN ground state, with core levels and field gradients, in VASP, 2 runs (180 to 181 atoms): 414 to 852 s each on 16 vCPUs (AMD EPYC).", "LAK ground state, with core levels and field gradients, in VASP (181 atoms): 745 s on 16 vCPUs (AMD EPYC).", "HSE06 ground state, with core levels and field gradients, in VASP (181 atoms): 4,152 s on 16 vCPUs (Intel Xeon)."]}